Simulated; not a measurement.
{"formula": "LaAsS3", "space_group": "Pna2_1", "property": "surface energy and band edges", "of": {"face": "(0 1 0)", "termination": "S, with 2 S at 0.22 Å beneath it as cut"}, "method": {"name": "r²SCAN on a slab, with HSE06 for the band edges that are marked so", "program": "dft", "known_error": "In our tests on ten faces, ionisation energies were on average 0.4 eV off in HSE06 and 0.8 in r²SCAN, and up to 1.1 and 1.7 too low (MgO), and seven faces' affinities 0.3 and 0.4 eV off on average, and up to 0.9 and 1.2; the surface energy is untested."}, "notes": ["The band edges are the crystal's own, and leave out the face's states in the gap.", "The cut breaks 8.3 La–S (2.86 to 3.13 Å) and 2.8 As–S (2.27 Å) bonds per nm², for the two new faces together.", "The slab is bare and stoichiometric. A learned potential (PET-OMat) chose its cut and starting positions, from which r²SCAN relaxed it, with its middle held. A reconstruction may have been missed.", "The remaining notes are on the crystal's structure and ground state.", "The gap in r²SCAN is typically 20 to 30% too narrow, by our tests."], "caution": "Some of these results are doubtful; see the notes after them.", "structure": {"cell": {"a": 7.515, "b": 6.637, "c": 9.602}, "sites": [["La", "4a", 0.1109, 0.0406, 0], ["As", "4a", 0.0415, 0.5381, 0.2138], ["S", "4a", 0.0327, 0.3591, 0.4955], ["S", "4a", 0.1695, 0.8214, 0.3019], ["S", "4a", 0.2017, 0.8502, 0.6826]], "relaxed_in": "r²SCAN", "starting_structure": "a calculated one from the Alexandria database", "slab": {"atoms": 60, "thickness_A": 19.9, "surface_cell": {"a": 7.52, "b": 9.6, "gamma": 90.0}}}, "values": {"surface_energy_J_per_m2": 0.49, "ionisation_energy_eV": 4.64, "electron_affinity_eV": 3.24, "ionisation_energy_hse06_eV": 4.78, "electron_affinity_hse06_eV": 2.99, "gap_at_face_eV": 0.44, "empty_surface_states_below_conduction_bottom_eV": 0.96, "tensile_surface_stress_averaged_over_directions_N_per_m": 1.0, "outer_atoms_move_out_from_slab_middle_A": {"S": 0.3}}, "ground_state": {"method": "r²SCAN", "program": "dft", "energy_above_hull_meV_per_atom": 39, "magnetic_order": "none"}, "notes_on_the_results": {"notes": ["Relaxing forms new As–S bonds of 2.17 Å in place of severed ones.", "It moves As atoms by up to 2.0 Å, so the values are of a face that has rearranged, and may no longer end as it was cut.", "Another cut of this face gives 0.56 J/m².", "The remaining notes are on the crystal's structure and ground state.", "Another structure of this formula, one built by analogy with a form of LaAsO₃, in space group P2_1/m, lies 33 meV per atom below the crystal."]}, "run_times": {"this_property": ["The learned potential PET-OMat, first guess at the structure, which DFT may not use (20 atoms): 13 s on 4 vCPUs (AMD EPYC).", "The learned potential PET-OMat, screening and relaxations of candidate slabs, 4 runs (at most 128 atoms): from 72 s (1 face) to 9.0 min (14 faces) on 16 vCPUs (AMD EPYC), summing to 14 min.", "r²SCAN single point, 22 runs: from 13 s (40 atoms, 6 k-points, cell with vacuum) to 9.0 min (120 atoms, 25 k-points, cell with vacuum) on 16 vCPUs (AMD EPYC), summing to 29 min.", "r²SCAN single point, 8 runs: from 21 s (20 atoms, 36 k-points) to 36 s (40 atoms, 4 k-points, cell with vacuum) on 4 vCPUs (AMD EPYC), summing to 4.0 min.", "r²SCAN single point (120 atoms, 40 k-points, cell with vacuum): 4.1 min on 32 vCPUs (AMD EPYC).", "r²SCAN relaxation in a fixed cell, 10 runs (cell with vacuum): from 29 s (40 atoms, 6 k-points, 7 steps) to 5.1 min (120 atoms, 4 k-points, 9 steps) on 16 vCPUs (AMD EPYC), summing to 15 min.", "r²SCAN single point with band energies, 5 runs (cell with vacuum): from 84 s (60 atoms, 12 k-points, bands at 14 k-points) to 7.7 min (120 atoms, 9 k-points, bands at 14 k-points) on 16 vCPUs (AMD EPYC), summing to 14 min.", "r²SCAN single point with band energies, 2 runs (20 atoms, bands at 1 k-point): 14 s (16 k-points) and 24 s (36 k-points) on 4 vCPUs (AMD EPYC).", "HSE06 single point with band energies (20 atoms, 36 k-points, bands at 1 k-point): 25 s on 32 vCPUs (AMD EPYC).", "HSE06 single point, 5 runs (cell with vacuum): from 53 s (40 atoms, 4 k-points) to 7.9 min (80 atoms, 4 k-points) on 16 vCPUs (AMD EPYC), summing to 13 min.", "Together these used 25 vCPU-hours.", "These runs were for 7 cuts of its faces together."]}}